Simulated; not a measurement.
{"formula": "La2Rh4InSn3", "space_group": "P-4m2", "property": "Mössbauer parameters", "of": {"nucleus": "119Sn"}, "method": {"name": "r²SCAN", "program": "dft", "known_error": "In our tests its isomer shifts missed 27 measured ones by 0.12 mm/s on average, and its splittings were typically a quarter off, and too large for tin(II)."}, "notes": ["The parameters are for atoms at rest. Velocities are for the γ ray of 23.87 keV. The splitting has the sign of eQVzz, for the excited level's tabulated quadrupole moment Q of −132 mb (Stone, IAEA, INDC(NDS)-0833, 2021). A site's number counts its element's sites in the structure's order.", "The isomer shift is against CaSnO₃ or SnO₂, from the density at the nucleus by a straight line that is fitted to the measured shifts of 27 sites. How well it ranks similar crystals hasn't been tested.", "Spin–orbit coupling is left out, which can move the gradients at and beside In and Sn. In our tests it moved some heavy elements' by next to nothing, and Bi's in Bi₂Se₃ by over half."], "values": {"sites": {"Sn1": {"isomer_shift_mm_per_s": 1.67, "quadrupole_splitting_mm_per_s": 0.51, "Vzz_1e21_V_per_m2": -6.16, "asymmetry": 0, "Vzz_axis": "along c"}, "Sn2": {"isomer_shift_mm_per_s": 1.66, "quadrupole_splitting_mm_per_s": 0.58, "Vzz_1e21_V_per_m2": -6.96, "asymmetry": 0.12, "Vzz_axis": "along c (towards a neighbouring Rh)"}}, "mean_isomer_shift_mm_per_s": 1.66}, "structure": {"cell": {"a": 4.501, "c": 10.78}, "sites": [["La", "2g", 0, 0.5, 0.2471], ["Rh", "1a", 0, 0, 0], ["Rh", "1b", 0.5, 0.5, 0], ["Rh", "2g", 0, 0.5, 0.6342], ["In", "1c", 0.5, 0.5, 0.5], ["Sn", "1d", 0, 0, 0.5], ["Sn", "2g", 0, 0.5, 0.8733]], "relaxed_in": "r²SCAN", "starting_structure": "a calculated one from the Alexandria database"}, "ground_state": {"method": "r²SCAN", "program": "dft", "energy_above_hull_meV_per_atom": 7, "magnetic_order": "none"}, "notes_on_the_results": {"notes": ["By Löwdin's projections, Sn1's valence shell holds 1.29 s and 2.72 p electrons, of which the p orbital along the axis of Vzz holds 0.98 electrons, and the two across it 0.87 each on average; Sn2's valence shell holds 1.34 s and 2.80 p electrons, of which the p orbital along the axis of Vzz holds 0.96 electrons, and the two across it 0.92 each on average. These counts move charge from anions to cations, so they compare only between sites with like neighbours, and to about 0.03 electron. In our tests an imbalance of under 0.2 electron followed the gradient poorly. In a few test crystals an s electron was worth about +3.6 mm/s of shift, and a p electron −0.4."]}, "run_times": {"this_property": ["r²SCAN single point with electric field gradients (10 atoms, 1,800 k-points): 38 s on 16 vCPUs (AMD EPYC).", "r²SCAN single point with electric field gradients (10 atoms, 784 k-points): 54 s on 4 vCPUs (AMD EPYC).", "r²SCAN single point (10 atoms, 384 k-points): 47 s on 4 vCPUs (AMD EPYC).", "Together these used 17 vCPU-minutes."]}}